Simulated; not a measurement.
{"material": "Zr(0001) on LaScO₃(010) (orthorhombic perovskite structure)", "family": "metal films on oxides and halides", "design": {"metal": "Zr(0001)", "substrate": "LaScO3(010)"}, "interface": "Zr(0001) on LaScO₃(010) (orthorhombic perovskite structure)", "metal_structure": "hcp", "model": "A clean film on a clean face, at 0 K. It is strained to a common cell with at least six of its atoms to a layer, and never to a smaller one or a multiple of that, even where the two lattices match, so it usually meets the face at many different sites. The work of adhesion is the work to part them, or twice the metal's surface energy if that is less. The contact angle follows from it by the Young–Dupré equation.", "method": "r²SCAN+rVV10 with PAW at 450 eV, in the DFT code. The learned potential PET-MAD searched for the face's reconstruction and the film's placing, and DFT relaxed the lowest that it found, with the ceramic's lower half held and the film's outer layers rigid. There is no dipole correction. The ceramic's surface energy is that of the lowest reconstruction that PET-MAD found in short searches of the face's smallest cell and of larger ones, by r²SCAN+rVV10, with its own PAW datasets and a smooth cutoff centred on 540 eV. It was relaxed on the slab's top, and the underside's share was taken off, so that the value is for a slab with it on both faces. A longer search might lower it. The metal's surface energy is for the film's own strain, by r²SCAN+rVV10, with its own PAW datasets and a smooth cutoff centred on 300 eV. The crystal was strained in the plane as the film is, and its planes' spacing was relaxed. A slab of eight such planes, with one cell in the plane and so no room to reconstruct, was relaxed along its normal, and counted from that crystal. Left free, its planes had moved sideways by under 0.5 Å. With no strain that method gives 1.95 J/m², against 1.95 at 450 eV in the DFT code. Each material's crystal, the ceramic's surface energy and an insulator's band edges were calculated once beforehand, and aren't among this design's timed runs. The crystals and edges are from the DFT code.", "check_against_measurements": {"summary": "The work of adhesion was compared with published wetting, mostly read at second hand (Harding 1970, Ogino 1973, Li 1992, Gladkikh 2015, and others). Nearly all is of liquid drops, whose works were divided by 0.78, the median ratio of the liquids' measured tensions to the calculated surface energies. On 46 pairs, changes were 0.73 J/m² off, against 0.84 for predicting none, but changes of substrate alone were no better than predicting none, and Fe, Co and Ni on silica came out about 1 J/m² too low. So the least change is supported only for a change of metal. A single contact angle, fitted to all pairs, does better, at 0.60. Pairs that reacted in the laboratory were left out, though some are allowed here, such as Ti on MgO. The angle was not scored, and the height and the barrier are unchecked. Three pairs that were found later, on Y₂O₃ and BaTiO₃, were missed by 0.4 to 0.6 J/m², and leave those figures nearly as they are. Only 16 of the listed crystals were compared, so the rest are unchecked, as are films of Sb, Bi and compounds.", "properties": {"work of adhesion": {"bar": "missed, with an error in a change of 0.73 J/m² where at most 0.45 was allowed, and 73% of signs right where 80% were needed", "least_change_taken_as_resolved": "0.8 J/m²"}}, "failed": {"a work of adhesion's change between two substrates": "an error in a change of 0.68 J/m², against a bar of 0.45 and 0.60 for predicting no change"}}, "warnings": ["This face is polar, so half of its outermost plane was moved to the slab's other side. A real one may be compensated otherwise."], "caution": "Some of these results are doubtful; see the notes after them.", "work_of_adhesion_J_per_m2": null, "work_to_part_J_per_m2": null, "work_to_part_before_sides_relax_J_per_m2": null, "work_to_part_by_PET_MAD_J_per_m2": null, "given_back_as_sides_relax_J_per_m2": null, "contact_angle_degrees": null, "metal_surface_energy_J_per_m2": 1.89, "ceramic_surface_energy_mean_of_both_faces_J_per_m2": 1.75, "first_layer_above_highest_ceramic_atom_angstrom": null, "first_layer_to_nearest_ceramic_atom": null, "in_the_top_angstrom_of_a_cell_of_the_bare_face": "1 Sc and 2 O, for the reconstruction under the film", "area_angstrom2": 98.2, "film_principal_strains": [0.0511, 0.0313], "angle_as_laid_between_film_shortest_in_plane_bond_and_face_shortest_repeat_degrees": 0.0, "k_mesh": [5, 2, 1], "electron_barrier_with_HSE06_edges_eV": null, "ceramic_HSE06_gap_on_its_mesh_eV": 5.86, "barrier_range_over_the_middle_atoms_eV": null, "barrier_definition": "The bulk's HSE06 conduction edge, lined up on the electrostatic potential at the slab's middle atoms, less the slab's r²SCAN+rVV10 Fermi level. The range is the span of those atoms' line-ups. That span is between single sites of a thin, relaxed slab, and isn't the mean's error. In 173 test designs the innermost atoms alone moved the mean by at most about 0.25 eV.", "bulk_HSE06_and_r2SCAN_edges_seconds_on_16_CPUs": 309, "crystals": ["LaScO₃ is indexed in Pnma, with a = 5.776 Å, b = 8.071 Å, c = 5.665 Å, as DFT relaxed it. It started from the Crystallography Open Database's entry 1532823, which PET-MAD relaxed first."], "structure_relaxed_by_PET_MAD": {"cell_angstrom": [[0.0, 5.776, 0.0], [-16.994, 0.0, 0.0], [0.0, 0.0, 36.32]], "elements": ["Sc", "Sc", "Sc", "O", "O", "O", "O", "O", "O", "La", "La", "La", "La", "La", "La", "O", "O", "O", "O", "O", "O", "O", "O", "O", "O", "O", "O", "Sc", "Sc", "Sc", "Sc", "Sc", "Sc", "O", "O", "O", "O", "O", "O", "La", "La", "La", "La", "La", "La", "O", "O", "O", "O", "O", "O", "O", "O", "O", "O", "O", "O", "Sc", "Sc", "Sc", "Sc", "Sc", "Sc", "O", "O", "O", "O", "O", "O", "La", "La", "La", "La", "La", "La", "O", "O", "O", "O", "O", "O", "O", "O", "O", "O", "O", "O", "Sc", "Sc", "Sc", "Sc", "Sc", "Sc", "O", "O", "O", "O", "O", "O", "La", "La", "La", "La", "La", "La", "O", "O", "O", "O", "O", "O", "O", "O", "O", "O", "O", "O", "Sc", "Sc", "Sc", "Zr", "Zr", "Zr", "Zr", "Zr", "Zr", "Zr", "Zr", "Zr", "Zr", "Zr", "Zr", "Zr", "Zr", "Zr", "Zr", "Zr", "Zr", "Zr", "Zr", "Zr", "Zr", "Zr", "Zr", "Zr", "Zr", "Zr", "Zr", "Zr", "Zr", "Zr", "Zr", "Zr", "Zr", "Zr", "Zr", "Zr", "Zr", "Zr", "Zr"], "positions_angstrom": [[-8.589, 2.979, 5.5], [-2.924, 2.979, 5.5], [-14.254, 2.979, 5.5], [-9.936, 1.767, 5.837], [-4.271, 1.767, 5.837], [-15.6, 1.767, 5.837], [-9.547, 4.508, 5.894], [-3.883, 4.508, 5.894], [-15.212, 4.508, 5.894], [-8.633, 0.258, 7.429], [-2.969, 0.258, 7.429], [-14.298, 0.258, 7.429], [-11.15, 3.242, 7.424], [-5.485, 3.242, 7.424], [-16.814, 3.242, 7.424], [-7.783, 2.675, 7.278], [-2.118, 2.675, 7.278], [-13.447, 2.675, 7.278], [-6.37, 5.476, 7.501], [-0.705, 5.476, 7.501], [-12.034, 5.476, 7.501], [-9.67, 4.567, 9.017], [-4.006, 4.567, 9.017], [-15.335, 4.567, 9.017], [-10.138, 1.709, 8.992], [-4.473, 1.709, 8.992], [-15.802, 1.709, 8.992], [-8.462, 2.889, 9.463], [-2.798, 2.889, 9.463], [-14.127, 2.889, 9.463], [-11.384, 0.015, 9.402], [-5.719, 0.015, 9.402], [-0.055, 0.015, 9.402], [-7.339, 1.208, 9.883], [-1.674, 1.208, 9.883], [-13.004, 1.208, 9.883], [-6.839, 4.072, 9.923], [-1.174, 4.072, 9.923], [-12.503, 4.072, 9.923], [-8.449, 5.53, 11.47], [-2.785, 5.53, 11.47], [-14.114, 5.53, 11.47], [-5.719, 2.636, 11.471], [-0.055, 2.636, 11.471], [-11.384, 2.636, 11.471], [-9.04, 3.058, 11.447], [-3.376, 3.058, 11.447], [-14.705, 3.058, 11.447], [-10.779, 0.185, 11.461], [-5.114, 0.185, 11.461], [-16.444, 0.185, 11.461], [-6.822, 4.068, 13.063], [-1.158, 4.068, 13.063], [-12.487, 4.068, 13.063], [-7.339, 1.18, 13.063], [-1.675, 1.18, 13.063], [-13.004, 1.18, 13.063], [-11.329, 0.0, 13.481], [-5.665, 0.0, 13.481], [0.0, 0.0, 13.481], [-8.497, 2.888, 13.481], [-2.832, 2.888, 13.481], [-14.161, 2.888, 13.481], [-10.131, 1.663, 13.97], [-4.474, 1.664, 13.981], [-15.811, 1.666, 13.953], [-9.673, 4.555, 13.948], [-4.017, 4.552, 13.965], [-15.357, 4.554, 13.94], [-8.568, 0.237, 15.483], [-2.932, 0.236, 15.501], [-14.205, 0.243, 15.449], [-11.251, 3.126, 15.49], [-5.603, 3.116, 15.497], [-16.92, 3.133, 15.448], [-7.916, 2.675, 15.557], [-2.303, 2.702, 15.581], [-13.587, 2.688, 15.5], [-6.184, 5.58, 15.572], [-0.618, 5.577, 15.516], [-11.873, 5.579, 15.529], [-9.645, 4.614, 17.102], [-3.943, 4.625, 17.267], [-15.351, 4.614, 17.028], [-10.174, 1.706, 17.164], [-4.539, 1.775, 17.237], [-15.86, 1.719, 17.096], [-8.521, 2.886, 17.586], [-2.819, 2.895, 17.564], [-14.166, 2.891, 17.499], [-11.321, 5.778, 17.506], [-5.673, 5.783, 17.562], [-16.988, 5.804, 17.454], [-7.294, 1.225, 18.147], [-1.642, 1.245, 18.046], [-12.959, 1.232, 17.993], [-6.857, 4.136, 18.114], [-1.208, 4.151, 18.082], [-12.492, 4.105, 18.007], [-8.453, 5.436, 19.637], [-2.636, 5.53, 19.572], [-14.086, 5.477, 19.479], [-5.74, 2.622, 19.563], [0.022, 2.69, 19.504], [-11.409, 2.632, 19.535], [-9.208, 3.178, 19.511], [-3.26, 3.022, 19.931], [-14.81, 3.188, 19.397], [-10.827, 0.176, 19.645], [-4.943, 0.2, 19.554], [-16.443, 0.201, 19.513], [-7.024, 4.28, 21.459], [-1.17, 4.236, 21.638], [-13.067, 4.354, 21.511], [-6.979, 1.269, 21.429], [-1.128, 1.491, 21.625], [-13.033, 1.215, 21.418], [-11.45, 5.64, 21.542], [-5.459, 5.623, 21.423], [0.282, 5.716, 21.449], [-12.705, 8.51, 22.831], [-10.733, 6.15, 24.113], [-16.803, 8.667, 23.05], [-14.244, 5.664, 22.939], [-20.018, 8.642, 22.044], [-18.68, 5.795, 23.267], [-23.216, 8.561, 22.891], [-21.389, 5.932, 23.864], [-26.676, 8.866, 23.178], [-24.849, 5.775, 23.108], [-13.12, 5.097, 25.658], [-11.252, 8.307, 25.796], [-16.358, 5.174, 25.367], [-14.595, 7.979, 25.403], [-19.557, 5.012, 25.933], [-18.104, 7.957, 25.62], [-23.231, 4.924, 25.747], [-21.357, 8.166, 25.681], [-26.219, 4.873, 25.882], [-24.841, 7.777, 25.486], [-12.89, 8.852, 28.251], [-11.19, 5.964, 28.251], [-16.288, 8.852, 28.251], [-14.589, 5.964, 28.251], [-19.687, 8.852, 28.251], [-17.988, 5.964, 28.251], [-23.086, 8.852, 28.251], [-21.387, 5.964, 28.251], [-26.485, 8.852, 28.251], [-24.785, 5.964, 28.251], [-12.89, 5.002, 30.82], [-11.19, 7.889, 30.82], [-16.288, 5.002, 30.82], [-14.589, 7.889, 30.82], [-19.687, 5.002, 30.82], [-17.988, 7.889, 30.82], [-23.086, 5.002, 30.82], [-21.387, 7.889, 30.82], [-26.485, 5.002, 30.82], [-24.785, 7.889, 30.82]]}, "structure_relaxed_by_DFT": {"cell_angstrom": [[0.0, 5.776, 0.0], [-16.994, 0.0, 0.0], [0.0, 0.0, 36.32]], "elements": ["Sc", "Sc", "Sc", "O", "O", "O", "O", "O", "O", "La", "La", "La", "La", "La", "La", "O", "O", "O", "O", "O", "O", "O", "O", "O", "O", "O", "O", "Sc", "Sc", "Sc", "Sc", "Sc", "Sc", "O", "O", "O", "O", "O", "O", "La", "La", "La", "La", "La", "La", "O", "O", "O", "O", "O", "O", "O", "O", "O", "O", "O", "O", "Sc", "Sc", "Sc", "Sc", "Sc", "Sc", "O", "O", "O", "O", "O", "O", "La", "La", "La", "La", "La", "La", "O", "O", "O", "O", "O", "O", "O", "O", "O", "O", "O", "O", "Sc", "Sc", "Sc", "Sc", "Sc", "Sc", "O", "O", "O", "O", "O", "O", "La", "La", "La", "La", "La", "La", "O", "O", "O", "O", "O", "O", "O", "O", "O", "O", "O", "O", "Sc", "Sc", "Sc", "Zr", "Zr", "Zr", "Zr", "Zr", "Zr", "Zr", "Zr", "Zr", "Zr", "Zr", "Zr", "Zr", "Zr", "Zr", "Zr", "Zr", "Zr", "Zr", "Zr", "Zr", "Zr", "Zr", "Zr", "Zr", "Zr", "Zr", "Zr", "Zr", "Zr", "Zr", "Zr", "Zr", "Zr", "Zr", "Zr", "Zr", "Zr", "Zr", "Zr"], "positions_angstrom": [[-8.589, 2.979, 5.5], [-2.924, 2.979, 5.5], [-14.254, 2.979, 5.5], [-9.936, 1.767, 5.837], [-4.271, 1.767, 5.837], [-15.6, 1.767, 5.837], [-9.547, 4.508, 5.894], [-3.883, 4.508, 5.894], [-15.212, 4.508, 5.894], [-8.633, 0.258, 7.429], [-2.969, 0.258, 7.429], [-14.298, 0.258, 7.429], [-11.15, 3.242, 7.424], [-5.485, 3.242, 7.424], [-16.814, 3.242, 7.424], [-7.783, 2.675, 7.278], [-2.118, 2.675, 7.278], [-13.447, 2.675, 7.278], [-6.37, 5.476, 7.501], [-0.705, 5.476, 7.501], [-12.034, 5.476, 7.501], [-9.67, 4.567, 9.017], [-4.006, 4.567, 9.017], [-15.335, 4.567, 9.017], [-10.138, 1.709, 8.992], [-4.473, 1.709, 8.992], [-15.802, 1.709, 8.992], [-8.462, 2.889, 9.463], [-2.798, 2.889, 9.463], [-14.127, 2.889, 9.463], [-11.384, 0.015, 9.402], [-5.719, 0.015, 9.402], [-0.055, 0.015, 9.402], [-7.339, 1.208, 9.883], [-1.674, 1.208, 9.883], [-13.004, 1.208, 9.883], [-6.839, 4.072, 9.923], [-1.174, 4.072, 9.923], [-12.503, 4.072, 9.923], [-8.449, 5.53, 11.47], [-2.785, 5.53, 11.47], [-14.114, 5.53, 11.47], [-5.719, 2.636, 11.471], [-0.055, 2.636, 11.471], [-11.384, 2.636, 11.471], [-9.04, 3.058, 11.447], [-3.376, 3.058, 11.447], [-14.705, 3.058, 11.447], [-10.779, 0.185, 11.461], [-5.114, 0.185, 11.461], [-16.444, 0.185, 11.461], [-6.822, 4.068, 13.063], [-1.158, 4.068, 13.063], [-12.487, 4.068, 13.063], [-7.339, 1.18, 13.063], [-1.675, 1.18, 13.063], [-13.004, 1.18, 13.063], [-11.329, 0.0, 13.481], [-5.665, 0.0, 13.481], [0.0, 0.0, 13.481], [-8.497, 2.888, 13.481], [-2.832, 2.888, 13.481], [-14.161, 2.888, 13.481], [-10.154, 1.698, 13.919], [-4.501, 1.703, 13.93], [-15.833, 1.7, 13.91], [-9.651, 4.589, 13.898], [-3.995, 4.59, 13.915], [-15.336, 4.586, 13.894], [-8.551, 0.247, 15.49], [-2.928, 0.258, 15.522], [-14.198, 0.252, 15.461], [-11.258, 3.133, 15.497], [-5.598, 3.139, 15.515], [-16.952, 3.143, 15.462], [-7.92, 2.697, 15.526], [-2.316, 2.716, 15.553], [-13.593, 2.71, 15.469], [-6.181, 5.608, 15.544], [-0.615, 5.597, 15.488], [-11.869, 5.595, 15.496], [-9.646, 4.604, 17.046], [-3.973, 4.6, 17.195], [-15.35, 4.609, 17.0], [-10.173, 1.698, 17.134], [-4.541, 1.767, 17.202], [-15.863, 1.712, 17.061], [-8.514, 2.879, 17.582], [-2.835, 2.891, 17.6], [-14.174, 2.878, 17.481], [-11.316, 5.759, 17.493], [-5.667, 5.784, 17.559], [-16.99, 5.8, 17.444], [-7.317, 1.189, 18.09], [-1.685, 1.185, 17.969], [-13.0, 1.17, 17.896], [-6.834, 4.1, 18.046], [-1.167, 4.101, 17.989], [-12.47, 4.047, 17.92], [-8.45, 5.435, 19.635], [-2.603, 5.499, 19.6], [-14.105, 5.463, 19.466], [-5.686, 2.644, 19.556], [0.007, 2.699, 19.503], [-11.412, 2.603, 19.505], [-9.224, 3.195, 19.465], [-3.234, 3.085, 19.814], [-14.822, 3.163, 19.359], [-10.836, 0.13, 19.566], [-4.92, 0.177, 19.518], [-16.482, 0.176, 19.479], [-6.993, 4.281, 21.362], [-1.139, 4.256, 21.579], [-13.039, 4.28, 21.426], [-6.937, 1.297, 21.402], [-1.079, 1.539, 21.558], [-12.994, 1.177, 21.285], [-11.463, 5.586, 21.456], [-5.471, 5.64, 21.381], [0.288, 5.743, 21.439], [-12.734, 8.429, 22.766], [-10.7, 6.11, 23.982], [-16.81, 8.742, 23.04], [-14.273, 5.526, 22.91], [-19.986, 8.655, 22.13], [-18.644, 5.829, 23.23], [-23.19, 8.631, 22.886], [-21.322, 5.981, 23.787], [-26.668, 8.84, 23.175], [-24.879, 5.848, 23.066], [-13.101, 5.008, 25.534], [-11.31, 8.22, 25.735], [-16.36, 5.149, 25.38], [-14.623, 7.914, 25.365], [-19.554, 4.966, 25.826], [-18.158, 7.898, 25.55], [-23.218, 4.965, 25.63], [-21.378, 8.164, 25.595], [-26.256, 4.928, 25.811], [-24.81, 7.814, 25.445], [-12.891, 8.842, 28.151], [-11.192, 5.954, 28.151], [-16.29, 8.842, 28.151], [-14.591, 5.954, 28.151], [-19.689, 8.842, 28.151], [-17.989, 5.954, 28.151], [-23.087, 8.842, 28.151], [-21.388, 5.954, 28.151], [-26.486, 8.842, 28.151], [-24.787, 5.954, 28.151], [-12.891, 4.992, 30.72], [-11.192, 7.88, 30.72], [-16.29, 4.992, 30.72], [-14.591, 7.88, 30.72], [-19.689, 4.992, 30.72], [-17.989, 7.88, 30.72], [-23.088, 4.992, 30.72], [-21.388, 7.88, 30.72], [-26.486, 4.992, 30.72], [-24.787, 7.88, 30.72]]}, "notes_on_the_results": {"warnings": ["The film wasn't laid on the reconstruction whose surface energy is given, but on a costlier one. On the lower one its height, its structure and any barrier could differ a good deal.", "To fit the cell, the film's area is enlarged by over 5%. The metal's surface energy is that strained film's. The comparison with measurements used unstrained ones, so it doesn't test this one."], "why_null": "Values of work_of_adhesion_J_per_m2, work_to_part_J_per_m2, work_to_part_before_sides_relax_J_per_m2, work_to_part_by_PET_MAD_J_per_m2, given_back_as_sides_relax_J_per_m2, contact_angle_degrees, electron_barrier_with_HSE06_edges_eV, barrier_range_over_the_middle_atoms_eV, first_layer_above_highest_ceramic_atom_angstrom and first_layer_to_nearest_ceramic_atom that aren't known to be sound are left out."}, "run_times": ["search of a film's placings with PET-MAD (160 atoms): 126 s on 16 vCPUs (Intel Xeon).", "r²SCAN+rVV10 relaxation of a slab, 5 runs (40 to 160 atoms): 57 to 2,084 s each on 16 vCPUs (AMD EPYC).", "r²SCAN+rVV10 levels of a slab (160 atoms): 234 s on 16 vCPUs (AMD EPYC).", "r²SCAN+rVV10 relaxation of a metal's crystal and slab, 4 runs (8 atoms): 16 to 39 s each on 16 vCPUs (AMD EPYC, Intel Xeon)."]}